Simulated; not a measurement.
{"formula": "Sr2Pt3Zn5", "space_group": "Ibam", "property": "Bader charges", "method": {"name": "r²SCAN, with Bader's analysis of the density", "program": "our DFT code", "known_error": "In our tests on over 100 crystals, our DFT code's and VASP's mean charges of an element differed by 0.01 e in the median, and by about 0.3 e at most, in perchlorates, where our DFT code's match a calculation with all the electrons."}, "notes": ["Sites are numbered by element in the order of the structure's list, and are given only where an element's atoms differ by 0.05 e or more.", "A Bader charge is not an oxidation state: in a salt it's usually smaller, and in an alloy it also counts how the atoms share the space.", "Our own script averages the atoms' charges, and gives any maximum of the density on a bond between two like atoms of a non-metal or metalloid to those atoms.", "Electrons between the atoms, as in an electride, count as an atom's unless the density has a maximum there.", "The values leave out spin–orbit coupling."], "values": {"mean_charges_e": {"Sr": 1.42, "Pt": -1.23, "Zn": 0.17}, "charges_of_unlike_sites_e": {"Pt1": -1.01, "Pt2": -1.34, "Zn1": 0.32, "Zn2": 0.16, "Zn3": 0.1}, "mean_basin_volumes_Å3": {"Sr": 18.2, "Pt": 26.6, "Zn": 15.8}}, "structure": {"cell": {"a": 10.549, "b": 12.306, "c": 6.017}, "sites": [["Sr", "8j", 0.2353, 0.3704, 0], ["Pt", "4a", 0, 0, 0.25], ["Pt", "8j", 0.1163, 0.6364, 0], ["Zn", "4b", 0.5, 0, 0.25], ["Zn", "8g", 0, 0.2254, 0.25], ["Zn", "8j", 0.1483, 0.1088, 0]], "relaxed_in": "r²SCAN", "starting_structure": "a calculated one from the Alexandria database"}, "ground_state": {"method": "r²SCAN", "program": "our DFT code", "energy_above_hull_meV_per_atom": 37, "magnetic_order": "none"}, "run_times": {"this_property": ["Our DFT code, r²SCAN single point with Bader charges (20 atoms, 256 k-points): 43 s on 16 vCPUs (Intel Xeon)."]}}